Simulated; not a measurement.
{"formula": "Y2CdSe4", "space_group": "Fd-3m", "property": "refractive index and optical absorption", "method": {"name": "r²SCAN+rVV10 by independent particles, moved to HSE06's gap, without excitons, local fields, phonons or spin–orbit coupling", "program": "dft", "known_error": "In our tests on 54 crystals with direct gaps over 1.2 eV, it missed the refractive index measured below the gap by 3% on average, while Abbe numbers were about a quarter too high, and absorption near the edge was often only half the measured."}, "notes": ["The onsets share the error of HSE06's gap. In our tests on 150 semiconductors to which it gave 1 to 4 eV, HSE06 missed the measured gap by 0.3 eV on average, and was up to about 1 eV too narrow in ionic ones."], "caution": "Some of these results are doubtful; see the notes after them.", "structure": {"origin_choice": 2, "cell": {"a": 11.681}, "sites": [["Y", "16c", 0, 0, 0], ["Cd", "8b", 0.375, 0.375, 0.375], ["Se", "32e", 0.2439, 0.2439, 0.2439]], "relaxed_in": "r²SCAN+rVV10", "starting_structure": "a calculated one from the Materials Project"}, "values": {"refractive_index_at_long_wavelengths": 2.5, "electronic_permittivity": 6.25, "refractive_index_at_589_nm": 2.68, "abbe_number": null, "onset_of_direct_absorption_at_1_per_μm_eV": 1.66, "onset_above_band_gap_eV": 0.18, "onset_of_direct_absorption_at_10_per_μm_eV": 3.37, "direct_absorption_at_589_nm_per_μm": 1.1, "efficiency_of_an_ideal_solar_cell_0.5_μm_thick_by_direct_absorption_percent": 21.2}, "ground_state": {"method": "r²SCAN+rVV10", "program": "dft", "energy_above_hull_meV_per_atom": 3, "magnetic_order": "none"}, "notes_on_the_results": {"notes": ["Every transition is moved up by 0.43 eV, which makes the least direct gap 1.48 eV, as in HSE06. That is also its band gap.", "The transition across r²SCAN+rVV10's least direct gap, at Γ, is allowed: its Kane energy 2|p|²/m is 1.47 eV, as a mean over polarisations. That is summed over the 3 transitions within about 0.03 eV of the lowest.", "Up to 8 eV, the mean ε₂, smoothed, has peaks of 11 at 4.0 eV, 8.0 at 4.7 eV and 10 at 6.6 eV.", "Light of 589 nm lies above the direct gap, so the index there is the real part of a complex one, which we haven't tested and which can change fast with the wavelength. The index rises by 0.1670 from 656 to 486 nm, for an Abbe number of 10.1, which doesn't count, since the crystal absorbs at or near those wavelengths.", "Sunlight (AM1.5G) offers 29.8 mA/cm² above the band gap of 1.48 eV, of which a film 500 nm thick on a mirror, with no reflection at its front, absorbs 19.7. With only the radiative loss of a perfect absorber with that gap, a film's efficiency would be 21.2%.", "Spin–orbit coupling, which is left out, narrows the least direct gap by 0.15 eV, and may move the onsets by as much.", "The remaining notes are on the crystal's structure and ground state.", "At its size, the gap in r²SCAN+rVV10 is typically 20 to 40% too narrow, by our tests, and can be under half the real one."]}, "run_times": {"this_property": ["HSE06 single point (14 atoms, 4×4×4 k-mesh): 30 s on 16 vCPUs (AMD EPYC).", "r²SCAN+rVV10 single point with independent-particle optics, 2 runs (14 atoms, 4×4×4 k-mesh): 33 s (1 k-point for the optics, 43 empty bands) and 3.8 min (91 empty bands) on 4 vCPUs (AMD EPYC).", "Together these used 25 vCPU-minutes."]}}